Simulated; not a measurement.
{"series": "elimination from an adsorbed fragment, as the cover of the other sites changes (reaction: SiHCl* → Si* + HCl(g); crystal: Si; face: (001)-2×1; bridging neighbouring atoms of two dimers in one row (Si and Si))", "what_changes": "the cover of the other sites", "about": "These values are gathered from the members' own records, and the series may have further members that aren't given here. A pair of members is compared in the methods that have both. The methods disagree on it if two put it in opposite orders, each by more than any stated margin, and it's otherwise too close to tell if one is within that margin. Signs are counted likewise. A percentage is null where the mean size is within the margin. Agreement between methods doesn't show that they're right.", "quantities": [{"quantity": "the largest rise on the whole way from the reactants to the products, any desorption included, in eV", "methods_and_checks": ["Plane-wave PAW DFT on slabs in the DFT code, with no zero-point terms. A learned potential proposed the structures, r²SCAN+rVV10 converged them, and any other method is a single point on those. This sort of step hasn't been checked against measurements. Where 17 of our saddles' energies from the gas were set against experiments, mostly for small molecules on silicon and metals, r²SCAN+rVV10 was off by 0.38 eV on average (70% of their mean size), and too low in 16. On the same structures the error was 0.30 eV (55%) in rev-vdW-DF2, 0.28 eV (51%) in RPBE. RPBE has no dispersion term, so can put a state that dispersion binds, as it does a large adsorbed molecule, far too high. The methods' agreement is therefore also counted without it."], "members": [{"member": "H", "r²SCAN+rVV10": 2.46, "HSE06-D3(BJ)": 2.58, "rev-vdW-DF2": 2.28, "RPBE": 2.27, "ωB97M-V": 2.91}, {"member": "none", "note": "Its own record lists a doubt.", "r²SCAN+rVV10": 2.22, "HSE06-D3(BJ)": 2.11, "rev-vdW-DF2": 2.04, "RPBE": 1.64}], "agreement": {"margin": 0.03, "all methods but RPBE": {"on_each_member's_sign": {"agree": 2, "disagree": 0}, "on_each_pair's_order": {"agree": 1, "disagree": 0}}, "all methods": {"on_each_member's_sign": {"agree": 2, "disagree": 0}, "on_each_pair's_order": {"agree": 1, "disagree": 0}}, "HSE06-D3(BJ) against r²SCAN+rVV10": {"on_each_member's_sign": {"agree": 2, "disagree": 0}, "on_each_pair's_order": {"agree": 1, "disagree": 0}, "mean_difference": 0.005, "mean_absolute_difference_as_percent_of_the_mean_size": 4.9, "mean_absolute_difference_in_changes_between_members_as_percent_of_their_mean_size": 95.8}, "rev-vdW-DF2 against r²SCAN+rVV10": {"on_each_member's_sign": {"agree": 2, "disagree": 0}, "on_each_pair's_order": {"agree": 1, "disagree": 0}, "mean_difference": -0.18, "mean_absolute_difference_as_percent_of_the_mean_size": 7.7, "mean_absolute_difference_in_changes_between_members_as_percent_of_their_mean_size": 0.0}, "RPBE against r²SCAN+rVV10": {"on_each_member's_sign": {"agree": 2, "disagree": 0}, "on_each_pair's_order": {"agree": 1, "disagree": 0}, "mean_difference": -0.385, "mean_absolute_difference_as_percent_of_the_mean_size": 16.5, "mean_absolute_difference_in_changes_between_members_as_percent_of_their_mean_size": 162.5}}}, {"quantity": "the reaction energy, in eV", "methods_and_checks": ["Plane-wave PAW DFT on slabs in the DFT code, with no zero-point terms. A learned potential proposed the structures, r²SCAN+rVV10 converged them, and any other method is a single point on those. This sort of step hasn't been checked against measurements. Where 17 of our saddles' energies from the gas were set against experiments, mostly for small molecules on silicon and metals, r²SCAN+rVV10 was off by 0.38 eV on average (70% of their mean size), and too low in 16. On the same structures the error was 0.30 eV (55%) in rev-vdW-DF2, 0.28 eV (51%) in RPBE. RPBE has no dispersion term, so can put a state that dispersion binds, as it does a large adsorbed molecule, far too high. The methods' agreement is therefore also counted without it."], "members": [{"member": "H", "r²SCAN+rVV10": 2.25, "HSE06-D3(BJ)": 2.23, "rev-vdW-DF2": 2.07, "RPBE": 1.86, "ωB97M-V": 2.34}, {"member": "none", "note": "Its own record lists a doubt.", "r²SCAN+rVV10": 2.11, "HSE06-D3(BJ)": 2.11, "rev-vdW-DF2": 1.93, "RPBE": 1.62}], "agreement": {"margin": 0.03, "all methods but RPBE": {"on_each_member's_sign": {"agree": 2, "disagree": 0}, "on_each_pair's_order": {"agree": 1, "disagree": 0}}, "all methods": {"on_each_member's_sign": {"agree": 2, "disagree": 0}, "on_each_pair's_order": {"agree": 1, "disagree": 0}}, "HSE06-D3(BJ) against r²SCAN+rVV10": {"on_each_member's_sign": {"agree": 2, "disagree": 0}, "on_each_pair's_order": {"agree": 1, "disagree": 0}, "mean_difference": -0.01, "mean_absolute_difference_as_percent_of_the_mean_size": 0.5, "mean_absolute_difference_in_changes_between_members_as_percent_of_their_mean_size": 14.3}, "rev-vdW-DF2 against r²SCAN+rVV10": {"on_each_member's_sign": {"agree": 2, "disagree": 0}, "on_each_pair's_order": {"agree": 1, "disagree": 0}, "mean_difference": -0.18, "mean_absolute_difference_as_percent_of_the_mean_size": 8.3, "mean_absolute_difference_in_changes_between_members_as_percent_of_their_mean_size": 0.0}, "RPBE against r²SCAN+rVV10": {"on_each_member's_sign": {"agree": 2, "disagree": 0}, "on_each_pair's_order": {"agree": 1, "disagree": 0}, "mean_difference": -0.44, "mean_absolute_difference_as_percent_of_the_mean_size": 20.2, "mean_absolute_difference_in_changes_between_members_as_percent_of_their_mean_size": 71.4}}}]}